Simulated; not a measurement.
{"formula": "PtSb2", "space_group": "Pa-3", "property": "orbital make-up of the electronic states", "method": {"name": "r²SCAN, with Löwdin's projections of the states", "program": "our DFT code", "known_error": "In our tests on 61 crystals, our DFT code and VASP agreed within 0.05 eV on a centre and 1 point on a share nine times in ten, but another choice of orbitals often changes a share by 10 to 60% of itself, and typically moves a centre by 0.1 eV, or by 0.3 for an early metal's d and 0.7 for a metal's p."}, "notes": ["Our DFT code projects the states on free atoms' orbitals, made orthogonal by Löwdin's method, and our own script averages over energy, so counts and shares are approximate.", "A shell's centre is the mean energy of the middle 80% of its filled states, over all its element's atoms, and its marks are the means around their 10% and 90% points. Its count includes its share of the bonds, so a formally empty shell has one too.", "Energies are from the Fermi level, and states are counted down to −12 eV, or −17 for Sb 5s and Sb 5p. A shell may have gaps between its marks, so its centre is a mean and needn't be a level. Weight in a distant band can pull a mark far out, and the centre too.", "Densities of states are of both spins, and are converged to about 5%, except beside narrow peaks and in dips. Those at the Fermi level are averaged over about 0.1 eV, so beside a steep edge they take in its tail.", "The rest of the states lies in shells that aren't named, such as most elements' outer s, or in no orbital, as between the atoms. Most metals' empty p shells aren't projected on, so their neighbours' counts and shares take in part of that weight.", "These states are calculated without spin–orbit coupling, which would split Pt 5d and Sb 5p."], "caution": "The crystal's structure or ground state is in some doubt; see the notes after the results.", "structure": {"cell": {"a": 6.504}, "sites": [["Pt", "4a", 0, 0, 0], ["Sb", "8c", 0.3755, 0.3755, 0.3755]], "relaxed_in": "r²SCAN", "starting_structure": "a measured one from the Crystallography Open Database"}, "values": {"filled_shells": {"Pt 5d": {"electrons_per_atom": 8.9, "centre_eV": -4.07, "lower_mark_eV": -5.9, "upper_mark_eV": -2.6}, "Sb 5s": {"electrons_per_atom": 1.7, "centre_eV": -9.54, "lower_mark_eV": -11.7, "upper_mark_eV": -3.9}, "Sb 5p": {"electrons_per_atom": 3.3, "centre_eV": -3.46, "lower_mark_eV": -7.3, "upper_mark_eV": -0.8}}, "states_at_the_fermi_level_per_eV_per_atom": 0.045, "mean_states_per_eV_per_atom_in_ranges_from_the_fermi_level": {"−1.5 to 0 eV": 0.42, "−0.3 to 0 eV": 0.12, "0 to 0.3 eV": 0.063, "0 to 1.5 eV": 0.3}, "shares_at_the_fermi_level_percent": {"Sb 5p": 62, "Pt 5d": 22, "Sb 5s": 11, "the rest": 5}, "states_at_the_fermi_level_per_eV_per_atom_of_its_element": {"Pt 5d": 0.029, "Sb 5s": 0.007, "Sb 5p": 0.041}}, "ground_state": {"method": "r²SCAN", "program": "our DFT code", "energy_above_hull_meV_per_atom": 0, "magnetic_order": "none"}, "notes_on_the_results": {"notes": ["Within 1.5 eV of the Fermi level the density of states, per eV and atom and averaged over about 0.1 eV, is highest (0.85) at −0.80 eV. It stays above half of that from −1.33 to −0.63 eV. Within 1.5 eV of the Fermi level it is lowest (0.023) at +0.05 eV.", "The remaining notes are on the crystal's structure and ground state.", "The ground state's bands, in r²SCAN, touch or overlap only slightly, and that functional can close a real gap."]}, "run_times": {"this_property": ["Our DFT code, r²SCAN single point with density of states (12 atoms, 6×6×6 k-mesh, 10×10×10 k-mesh for the density of states): 16 s on 16 vCPUs (AMD EPYC)."]}}